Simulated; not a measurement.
{"formula": "CsK2NpO5", "space_group": "Immm", "property": "refractive index and optical absorption", "method": {"name": "r²SCAN with spin–orbit coupling, by independent particles, with the shift that would give HSE06's gap without the coupling, and without excitons, local fields or phonons", "program": "dft", "known_error": "In our tests it missed 15 measured gaps of compounds of Tl, Pb or Bi by 0.4 eV on average, mostly too low, and eight refractive indices were 4% too high."}, "notes": ["Each transition is smeared by 0.1 eV, which limits how well an onset is placed.", "The remaining notes are on the crystal's structure and ground state.", "Where empty 5f levels set the gap, that in r²SCAN can be far narrower than a hybrid functional's, and we haven't tested it against measurement.", "With spin–orbit coupling a gap in r²SCAN is usually too narrow, so it needn't be nearer the real one than the gap without."], "caution": "Some of these results are doubtful; see the notes after them.", "structure": {"cell": {"a": 4.376, "b": 6.553, "c": 12.072}, "sites": [["Cs", "2a", 0, 0, 0], ["K", "4j", 0.5, 0, 0.273], ["Np", "2c", 0.5, 0.5, 0], ["O", "2d", 0.5, 0, 0.5], ["O", "8l", 0, 0.2065, 0.3843]], "relaxed_in": "r²SCAN", "starting_structure": "a calculated one from the Alexandria database"}, "values": {"refractive_index_at_long_wavelengths": 1.85, "electronic_permittivity": 3.43, "refractive_index_at_589_nm": 1.91, "refractive_index_at_589_nm_by_polarisation": {"along a": 1.92, "along b": 1.9, "along c": 1.91}, "birefringence_at_long_wavelengths": 0.025, "birefringence_at_589_nm": 0.017, "abbe_number": 16, "onset_of_direct_absorption_at_1_per_μm_eV": 2.86, "onset_above_band_gap_eV": 0.15, "onset_of_direct_absorption_at_10_per_μm_eV": 4.08, "direct_absorption_at_589_nm_per_μm": 0, "efficiency_of_an_ideal_solar_cell_0.5_μm_thick_by_direct_absorption_percent": 5.5}, "ground_state": {"method": "r²SCAN", "program": "dft", "energy_above_hull_meV_per_atom": 0, "magnetic_order": "none"}, "notes_on_the_results": {"notes": ["Every transition is moved up by 1.76 eV, which without the coupling would make the least direct gap 3.15 eV, as in HSE06. The coupling narrows r²SCAN's least direct gap by 0.34 eV, to 1.04 eV, which the shift makes 2.80 eV. It narrows r²SCAN's band gap by 0.39 eV, and the same change turns the 3.10 eV in HSE06 into 2.70 eV.", "Some polarisation reaches 1 per μm at 2.80 eV, and at 3.41 eV all of them do, a spread of 0.61 eV. By axis, it is first reached at 2.80 eV along a, 3.41 eV along b and 3.39 eV along c.", "Up to 10 eV, the mean ε₂, smoothed by 0.1 eV, has 7 peaks, of which the lowest in energy and the most prominent are 0.47 at 3.7 eV, 2.3 at 4.9 eV, 4.5 at 8.4 eV and 4.2 at 9.8 eV.", "Sunlight (AM1.5G) offers 4.0 mA/cm² above the band gap of 2.70 eV, of which a film 500 nm thick on a mirror, with no reflection at its front, absorbs 2.5 by direct transitions. With only the radiative loss of a perfect absorber with that gap, a film's efficiency would be 5.5%. That is as uncertain as the absorption near the edge.", "Without the coupling, by the same functional and shift, absorption would reach 1 per μm at 3.99 eV, which is 0.89 eV above its band gap of 3.10 eV; the index at 589 nm would be 1.91; the Abbe number would be 19.9; a film's efficiency would be 0.7%.", "With an empty 5f shell, the real absorption can begin far under HSE06's gap. UO₃'s begins about 1 eV under it (Wei et al., Chem. Sci. 16, 6744, 2025), and uranyl salts absorb from 2.5 eV (Skrodzki et al., Sci. Rep. 8, 11629, 2018), though our HSE06 gives UO₂F₂ a gap of 5.0 eV. The shift exceeds the unshifted direct gap with the coupling, so the strength of the absorption near the edge is uncertain. r²SCAN misplaces the f levels of Np, so the transitions from or to them are unreliable.", "HSE06's own gap with the coupling is 2.57 eV, where this spectrum takes 2.70."]}, "run_times": {"this_property": ["r²SCAN single point (9 atoms, 48 k-points): 4 s on 4 vCPUs (AMD EPYC).", "HSE06 single point with band energies (9 atoms, 96 k-points, bands at 2 k-points): 54 s on 16 vCPUs (Intel Xeon).", "r²SCAN+SOC single point with band energies (9 atoms, 48 k-points, with a search for the band edges over many further k-points): 94 s on 16 vCPUs (Intel Xeon).", "r²SCAN+SOC single point with independent-particle optics (9 atoms, 243 k-points, 6,561-point k-mesh for the optics, 94 empty bands): 14 min on 32 vCPUs (AMD EPYC).", "r²SCAN single point with independent-particle optics (9 atoms, 243 k-points, 6,561-point k-mesh for the optics, 47 empty bands): 3.7 min on 16 vCPUs (Intel Xeon).", "r²SCAN single point with independent-particle optics (9 atoms, 120 k-points, 47 empty bands, k·p interpolation between the k-points): 3.0 min on 4 vCPUs (AMD EPYC).", "Together these used 9.4 vCPU-hours."]}}